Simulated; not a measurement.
{"formula": "Co2SiO4", "space_group": "Pnma", "property": "surface energy and band edges", "of": {"face": "(0 1 0)", "termination": "half a plane of Co, with O at 0.21 Å beneath it as cut"}, "method": {"name": "r²SCAN+U (U = 2.3 eV on Co) on a slab", "program": "dft"}, "notes": ["The cut leaves half of one plane on each side, and a face that ends in a whole plane can have very different values.", "The cut breaks 20.3 Co–O (2.07 to 2.17 Å) bonds per nm², for the two new faces together.", "In the slab, the orbitals that have a U started from the crystal's own filling. The free atoms were slightly shaken. The outer ions' other fillings weren't searched, and one may lie lower.", "The slab is bare and stoichiometric. A learned potential (PET-OMat) chose its cut and starting positions, from which r²SCAN+U relaxed it.", "The remaining notes are on the crystal's structure and ground state.", "In our tests on oxides, the gap in r²SCAN with a U missed measured ones by 0.5 eV on average, and was about as often too wide as too narrow.", "r²SCAN+U can choose the wrong magnetic order, or give one to a crystal that really has none."], "caution": "Some of these results are doubtful; see the notes after them.", "structure": {"cell": {"a": 10.265, "b": 6.027, "c": 4.799}, "sites": [["Co", "4a", 0, 0, 0], ["Co", "4c", 0.2207, 0.25, 0.4899], ["Si", "4c", 0.4039, 0.25, 0.9274], ["O", "4c", 0.0507, 0.25, 0.716], ["O", "4c", 0.408, 0.25, 0.2652], ["O", "8d", 0.165, 0.5343, 0.2806]], "relaxed_in": "r²SCAN+U (U = 2.3 eV on Co)", "starting_structure": "a measured one from the Crystallography Open Database", "slab": {"atoms": 56, "thickness_A": 12.1, "surface_cell": {"a": 4.8, "b": 10.27, "gamma": 90.0}}}, "values": {"surface_energy_J_per_m2": null, "ionisation_energy_eV": null, "electron_affinity_eV": null}, "ground_state": {"method": "r²SCAN+U", "program": "dft", "energy_above_hull_meV_per_atom": 0, "magnetic_order": "antiferromagnetic"}, "notes_on_the_results": {"notes": ["The slab, or the cell that it's set against, may not have kept the crystal's state of spins and orbitals. So its figures are unreliable, and none is given as a value."], "on_the_method": {"known_error": "None applies, since it gives no value."}}, "run_times": {"this_property": ["The learned potential PET-OMat, first guess at the structure, which DFT may not use (28 atoms): 9 s on 4 vCPUs (AMD EPYC).", "The learned potential PET-OMat, screening and relaxations of candidate slabs, 4 runs: from 2.1 min (at most 96 atoms, 1 face) to 9.1 min (at most 200 atoms, 4 faces) on 16 vCPUs (AMD EPYC), summing to 20 min.", "r²SCAN+U relaxation in a fixed cell, 7 runs (spin-polarised): from 49 s (28 atoms, 40 k-points, 5 steps) to 4.5 min (56 atoms, 8 k-points, cell with vacuum, 7 steps) on 16 vCPUs (AMD EPYC), summing to 17 min.", "r²SCAN+U single point, 7 runs (spin-polarised): from 12 s (28 atoms, 40 k-points) to 2.4 min (56 atoms, 10 k-points, cell with vacuum) on 16 vCPUs, summing to 5.8 min.", "r²SCAN+U single point (28 atoms, 6 k-points, spin-polarised, cell with vacuum): 61 s on 4 vCPUs (AMD EPYC).", "r²SCAN+U single point with band energies, 2 runs (spin-polarised): 11 s (28 atoms, 30 k-points, bands at 1 k-point) and 2.3 min (56 atoms, 20 k-points, bands at 29 k-points, cell with vacuum) on 16 vCPUs (AMD EPYC).", "HSE06 single point with band energies (28 atoms, 30 k-points, bands at 2 k-points, spin-polarised): 1.9 min on 16 vCPUs (AMD EPYC).", "HSE06 single point (28 atoms, 6 k-points, spin-polarised, cell with vacuum): 18 min on 16 vCPUs (AMD EPYC).", "Together these used 18 vCPU-hours.", "These runs were for 3 cuts of its faces together."]}}